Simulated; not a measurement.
{"formula": "NaCl5", "space_group": "Cm", "property": "effective masses", "method": {"name": "r²SCAN+rVV10 without spin–orbit coupling or phonons, as the bare bands' conductivity masses, averaged over each edge's carriers at 300 K", "program": "The DFT code and BoltzTraP2 26.3.1", "known_error": "In our tests against HSE06 with spin–orbit coupling, r²SCAN's mean masses were 8% off for the electrons of 12 semiconductors and 13% off for the holes of nine, which were mostly too light."}, "notes": ["The layers lie in the ab plane.", "A carrier's mass is the harmonic mean over directions.", "The distance to the next band is the least at one k-point, among the states within 0.1 eV of the edge.", "Coordinates of k are in the reciprocal axes of the conventional cell.", "The remaining notes are on the crystal's structure and ground state.", "The gap of a halide in r²SCAN+rVV10 is typically 25 to 35% too narrow, by our tests."], "caution": "The crystal's structure or ground state is in some doubt; see the notes after the results.", "values": {"electron_mass_mₑ": 0.92, "electron_masses_by_direction_mₑ": {"along [101]": 0.36, "along b": 2.3, "along [10−1]": 32}, "electron_mass_within_layers_mₑ": 1.1, "electron_density_of_states_mass_mₑ": 2.9, "effective_density_of_conduction_states_at_300_K_per_cm3": 1.2e+20, "conduction_bottom_at": "Γ", "distance_to_the_next_conduction_band_eV": 1.09, "hole_mass_mₑ": 1.8, "hole_masses_by_direction_mₑ": {"along b": 1.2, "at 7° from [101]": 1.3, "at 7° from [10−1]": 13}, "hole_mass_within_layers_mₑ": 1.5, "hole_density_of_states_mass_mₑ": 2.5, "effective_density_of_valence_states_at_300_K_per_cm3": 9.9e+19, "valence_top_at": "zone-boundary point k = (1, 0, −0.5)", "distance_to_the_next_valence_band_eV": 0.14}, "structure": {"cell": {"a": 9.076, "b": 3.9, "c": 9.032, "beta": 96.15}, "sites": [["Na", "2a", 0, 0, 0], ["Cl", "2a", 0.2967, 0, 1.0114], ["Cl", "2a", 0.408, 0, 0.6129], ["Cl", "2a", 0.5225, 0, 0.2366], ["Cl", "2a", 0.5875, 0, 0.7648], ["Cl", "2a", 0.7111, 0, 0.3857]], "relaxed_in": "r²SCAN+rVV10", "starting_structure": "a calculated one from the Alexandria database"}, "ground_state": {"method": "r²SCAN+rVV10", "program": "dft", "energy_above_hull_meV_per_atom": 76, "magnetic_order": "none"}, "notes_on_the_results": {"notes": ["The remaining notes are on the crystal's structure and ground state.", "The crystal's relaxation moved far from the starting structure."]}, "run_times": {"this_property": ["r²SCAN+rVV10 single point with band energies (6 atoms, 72 k-points, bands at 112 k-points): 11 s on 4 vCPUs (AMD EPYC).", "r²SCAN+rVV10 single point with band energies, 4 runs (6 atoms, 72 k-points): from 4 s (bands at 296 k-points) to 5 s (bands at 320 k-points) on 16 vCPUs (AMD EPYC), summing to 18 s.", "BoltzTraP2, band interpolation and Boltzmann transport (6 atoms, 4 bands, 637 irreducible k-points): 8 s on 4 vCPUs (Intel Xeon).", "Together these used 6.1 vCPU-minutes."]}}